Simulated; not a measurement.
{"formula": "HoIr2Si2", "space_group": "I4/mmm", "property": "Bader charges", "method": {"name": "r²SCAN, with Bader's analysis of the density", "program": "our DFT code", "known_error": "In our tests on ten compounds of lanthanides with 4f in the core, our DFT code's charge on the lanthanide was 0.03 to 0.08 e higher than VASP's, and no other element's differed by more."}, "notes": ["A Bader charge is not an oxidation state: in a salt it's usually smaller, and in an alloy it also counts how the atoms share the space.", "Our own script averages the atoms' charges, and gives any maximum of the density on a bond between two like atoms of a non-metal or metalloid to those atoms.", "Electrons between the atoms, as in an electride, count as an atom's unless the density has a maximum there.", "The values leave out spin–orbit coupling.", "The remaining notes are on the crystal's structure and ground state.", "Ho is calculated as trivalent, with its 4f electrons held in the core, so their moment and levels are left out. Its PAW file is pslibrary's, regenerated with an added f projector that was set by agreement with VASP.", "The ground state's values with spin–orbit coupling are our DFT code's without it, plus the changes that VASP finds in r²SCAN, since our DFT code can't add it with our PAW files that hold 4f electrons in the core."], "caution": "The crystal's structure or ground state is in some doubt; see the notes after the results.", "structure": {"cell": {"a": 4.053, "c": 9.884}, "sites": [["Ho", "2a", 0, 0, 0], ["Ir", "4d", 0, 0.5, 0.25], ["Si", "4e", 0, 0, 0.3785]], "relaxed_in": "r²SCAN", "starting_structure": "a calculated one from the Materials Project"}, "values": {"mean_charges_e": {"Ho": 1.72, "Ir": -1.64, "Si": 0.79}, "mean_basin_volumes_Å3": {"Ho": 15.0, "Ir": 21.3, "Si": 11.7}}, "ground_state": {"method": "r²SCAN", "program": "our DFT code", "energy_above_hull_meV_per_atom": 0, "magnetic_order_without_4f_moments": "none"}, "notes_on_the_results": {"notes": ["The remaining notes are on the crystal's structure and ground state.", "Learned potentials relaxed some other structures of this formula and put them higher, and DFT didn't calculate them, so one may still be lower."]}, "run_times": {"this_property": ["Our DFT code, r²SCAN single point with Bader charges (5 atoms, 1,125 k-points): 26 s on 4 vCPUs (AMD EPYC)."]}}